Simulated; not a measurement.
{"formula": "ScPtGe", "space_group": "Pnma", "property": "surface energy and work function", "of": {"face": "(1 0 0)", "termination": "half a plane of Sc, with PtGe at 1.34 Å beneath it as cut"}, "method": {"name": "r²SCAN on a slab", "program": "dft", "known_error": "In our r²SCAN tests, work functions were 0.2 eV too low on average and up to 0.7 (37 faces of 16 crystals), and five elements' mean surface energies within 21% of measurement; compounds' are untested."}, "notes": ["The surface stress is rough: in our test on one face of a metal, it went from 0.8 to 1.9 N/m with the mesh and the thickness.", "The cut leaves half of one plane on each side, and a face that ends in a whole plane can have very different values.", "The cut breaks 19.1 Sc–Ge (3.03 to 3.16 Å), 19.1 Sc–Pt (2.89 to 2.97 Å), 12.8 Sc–Sc (3.39 to 3.69 Å) and 6.4 Pt–Ge (2.66 Å) bonds per nm², for the two new faces together.", "The slab is bare and stoichiometric. A learned potential (PET-OMat) chose its cut and starting positions, from which r²SCAN relaxed it. A reconstruction may have been missed, and no other thickness was tried.", "The values leave out spin–orbit coupling."], "caution": "The crystal's structure or ground state is in some doubt; see the notes after the results.", "structure": {"cell": {"a": 6.64, "b": 4.219, "c": 7.435}, "sites": [["Sc", "4c", 0.0016, 0.25, 0.2038], ["Pt", "4c", 0.2943, 0.25, 0.9167], ["Ge", "4c", 0.1943, 0.25, 0.5927]], "relaxed_in": "r²SCAN", "starting_structure": "a calculated one from the Materials Project", "slab": {"atoms": 24, "thickness_A": 13.3, "surface_cell": {"a": 4.22, "b": 7.43, "gamma": 90.0}}}, "values": {"surface_energy_J_per_m2": 1.51, "work_function_eV": 2.92, "tensile_surface_stress_averaged_over_directions_N_per_m": 0.2, "outer_atoms_move_out_from_slab_middle_A": {"Sc": -0.4}}, "ground_state": {"method": "r²SCAN", "program": "dft", "energy_above_hull_meV_per_atom": 0, "magnetic_order": "none"}, "notes_on_the_results": {"notes": ["Another cut of this face gives 1.63 J/m², as the mean of its two sides.", "Another cut of this face gives 1.52 J/m².", "The remaining notes are on the crystal's structure and ground state.", "Learned potentials relaxed some other structures of this formula and put them higher, and DFT didn't calculate them, so one may still be lower."]}, "run_times": {"this_property": ["The learned potential PET-OMat, first guess at the structure, which DFT may not use (12 atoms): 9 s on 4 vCPUs (AMD EPYC).", "The learned potential PET-OMat, screening and relaxations of candidate slabs, 3 runs (at most 112 atoms): from 47 s (1 face) to 3.4 min (14 faces) on 16 vCPUs, summing to 5.1 min.", "r²SCAN relaxation in a fixed cell, 5 runs (cell with vacuum): from 29 s (24 atoms, 45 k-points, 6 steps) to 87 s (24 atoms, 45 k-points, 9 steps) on 16 vCPUs (AMD EPYC), summing to 5.1 min.", "r²SCAN single point, 9 runs: from 16 s (12 atoms, 1,053 k-points) to 67 s (48 atoms, 56 k-points, cell with vacuum) on 16 vCPUs (AMD EPYC), summing to 5.6 min.", "Together these used 4.2 vCPU-hours.", "These runs were for 5 cuts of its faces together."]}}